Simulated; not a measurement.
{"formula": "Sr4Nb2O9", "space_group": "C2/c", "property": "electric field gradients and quadrupole couplings", "method": {"name": "r²SCAN", "program": "dft", "known_error": "In our tests on 74 crystals, 83 quadrupole couplings of various elements lay typically 10% from the measured ones, and within 25% four times in five, though small ones can be far off."}, "notes": ["The gradients are for atoms at rest. Vzz is the tensor's principal value of largest size. A coupling is the size of eQVzz/h, for the isotope's tabulated quadrupole moment Q (Stone, IAEA, INDC(NDS)-0833, 2021). A site's number counts its element's sites in the structure's order.", "The remaining notes are on the crystal's structure and ground state.", "In a wide-gap oxide of Ti, V, Nb, Ta, Mo or W, the gap in r²SCAN is typically 0 to 15% below the measured edge of absorption, by our tests."], "caution": "Some of these results are doubtful; see the notes after them.", "values": {"sites": {"Sr1": {"Vzz_1e21_V_per_m2": 13.1, "asymmetry": 0.76, "isotope": "87Sr", "quadrupole_coupling_size_MHz": 96.3, "highest_NQR_line_MHz": 15.3}, "Sr2": {"Vzz_1e21_V_per_m2": -7.42, "asymmetry": 0.07, "isotope": "87Sr", "quadrupole_coupling_size_MHz": 54.7, "highest_NQR_line_MHz": 9.12}, "Sr3": {"Vzz_1e21_V_per_m2": 9.27, "asymmetry": 0.79, "isotope": "87Sr", "quadrupole_coupling_size_MHz": 68.3, "highest_NQR_line_MHz": 10.8}, "Sr4": {"Vzz_1e21_V_per_m2": -6.24, "asymmetry": 0.67, "isotope": "87Sr", "quadrupole_coupling_size_MHz": 46.0, "highest_NQR_line_MHz": 7.38}, "Sr5": {"Vzz_1e21_V_per_m2": 7.17, "asymmetry": 0.26, "isotope": "87Sr", "quadrupole_coupling_size_MHz": 52.9, "highest_NQR_line_MHz": 8.76}, "Nb1": {"Vzz_1e21_V_per_m2": 19.3, "asymmetry": 0.08, "Vzz_axis": "towards a neighbouring O", "isotope": "93Nb", "quadrupole_coupling_size_MHz": 149, "highest_NQR_line_MHz": 24.9}, "Nb2": {"Vzz_1e21_V_per_m2": -8.53, "asymmetry": 0.26, "Vzz_axis": "towards a neighbouring O", "isotope": "93Nb", "quadrupole_coupling_size_MHz": 66.0, "highest_NQR_line_MHz": 10.9}, "Nb3": {"Vzz_1e21_V_per_m2": -12.0, "asymmetry": 0.84, "Vzz_axis": "at 73° to its shortest bond (to O)", "isotope": "93Nb", "quadrupole_coupling_size_MHz": 92.7, "highest_NQR_line_MHz": 14.5}, "O1": {"Vzz_1e21_V_per_m2": 2.33, "asymmetry": 0.34, "isotope": "17O", "quadrupole_coupling_size_MHz": 1.44, "highest_NQR_line_MHz": 0.424}, "O2": {"Vzz_1e21_V_per_m2": 2.06, "asymmetry": 0.99, "isotope": "17O", "quadrupole_coupling_size_MHz": 1.28, "highest_NQR_line_MHz": 0.339}, "O3": {"Vzz_1e21_V_per_m2": -1.11, "asymmetry": 0.66, "isotope": "17O", "quadrupole_coupling_size_MHz": 0.687, "highest_NQR_line_MHz": 0.192}, "O4": {"Vzz_1e21_V_per_m2": 2.76, "asymmetry": 0.32, "isotope": "17O", "quadrupole_coupling_size_MHz": 1.71, "highest_NQR_line_MHz": 0.503}, "O5": {"Vzz_1e21_V_per_m2": -1.66, "asymmetry": 0.42, "isotope": "17O", "quadrupole_coupling_size_MHz": 1.03, "highest_NQR_line_MHz": 0.299}, "O6": {"Vzz_1e21_V_per_m2": -2.32, "asymmetry": 0.61, "isotope": "17O", "quadrupole_coupling_size_MHz": 1.44, "highest_NQR_line_MHz": 0.406}, "O7": {"Vzz_1e21_V_per_m2": -1.94, "asymmetry": 0.09, "isotope": "17O", "quadrupole_coupling_size_MHz": 1.2, "highest_NQR_line_MHz": 0.36}, "O8": {"Vzz_1e21_V_per_m2": 1.53, "asymmetry": 0.72, "isotope": "17O", "quadrupole_coupling_size_MHz": 0.945, "highest_NQR_line_MHz": 0.262}, "O9": {"Vzz_1e21_V_per_m2": -1.63, "asymmetry": 0.55, "isotope": "17O", "quadrupole_coupling_size_MHz": 1.01, "highest_NQR_line_MHz": 0.287}}}, "structure": {"cell": {"a": 10.107, "b": 17.752, "c": 10.189, "beta": 109.99}, "sites": [["Sr", "4e", 0, 0.2432, 0.25], ["Sr", "4e", 0, 0.6121, 0.25], ["Sr", "8f", 0.1204, 0.2252, 0.6251], ["Sr", "8f", 0.1161, 0.4268, 0.1298], ["Sr", "8f", 0.1297, 0.0769, 0.1234], ["Nb", "4c", 0.25, 0.25, 0], ["Nb", "4e", 0, 0.9227, 0.25], ["Nb", "8f", 0.2476, 0.4216, 0.4981], ["O", "8f", 0.0821, 0.3128, 0.9738], ["O", "8f", 0.0972, 0.0048, 0.8924], ["O", "8f", 0.0979, 0.1476, 0.4162], ["O", "8f", 0.1133, 0.1655, 0.8788], ["O", "8f", 0.1357, 0.3482, 0.3751], ["O", "8f", 0.1417, 0.4913, 0.8977], ["O", "8f", 0.149, 0.075, 0.6669], ["O", "8f", 0.167, 0.4297, 0.6362], ["O", "8f", 0.2302, 0.2074, 0.1717]], "relaxed_in": "r²SCAN", "starting_structure": "a calculated one from the Alexandria database"}, "ground_state": {"method": "r²SCAN", "program": "dft", "energy_above_hull_meV_per_atom": 8, "magnetic_order": "none"}, "notes_on_the_results": {"notes": ["By Löwdin's projections, Nb1's d orbitals hold 3.05 electrons, and dxy + dx²−y² − (dxz + dyz)/2 − dz² is +0.12, with z along the axis of Vzz; Nb2's d orbitals hold 3.09 electrons, and dxy + dx²−y² − (dxz + dyz)/2 − dz² is −0.03, with z along the axis of Vzz; Nb3's d orbitals hold 3.11 electrons, and dxy + dx²−y² − (dxz + dyz)/2 − dz² is −0.05, with z along the axis of Vzz. These counts move charge from anions to cations, so they compare only between sites with like neighbours, and to about 0.03 electron. A positive imbalance makes Vzz more positive, but uneven p orbitals, which aren't counted, often outweigh it.", "Where the asymmetry is near 1, Vzz's sign and axis say little.", "The remaining notes are on the crystal's structure and ground state.", "The crystal lies 8 meV per atom above another structure of this formula, one from the Materials Project in space group P6_3/m."]}, "run_times": {"this_property": ["r²SCAN single point with electric field gradients (60 atoms, 60 k-points): 42 s on 16 vCPUs (Intel Xeon).", "r²SCAN single point (60 atoms, 60 k-points): 1.7 min on 16 vCPUs (Intel Xeon).", "Together these used 38 vCPU-minutes."]}}